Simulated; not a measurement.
{"formula": "HgAsS2", "space_group": "C2", "property": "band gap", "method": {"name": "HSE06, without phonons or spin–orbit coupling, but for the values that name the coupling", "program": "dft", "known_error": "In our tests on 150 semiconductors to which it gave 1 to 4 eV, HSE06 missed the measured gap by 0.3 eV on average, and was up to about 1 eV too narrow in ionic ones."}, "notes": ["HSE06's band edges were sought on its k-mesh, at points where the ground state's bands lie at or near their edges, and where its own levels pointed to a narrower gap. So a place that symmetry doesn't fix is usually taken from those bands, and is only rough.", "The change that spin–orbit coupling makes to the gap is from HSE06 made self-consistent with it.", "Coordinates of k are in the reciprocal axes of the conventional cell."], "structure": {"cell": {"a": 12.001, "b": 5.678, "c": 6.574, "beta": 119.54}, "sites": [["Hg", "4c", 0.1947, 0, 0.1551], ["As", "4c", 0.0449, 0.6039, 0.3638], ["S", "4c", 0.0657, 0.9957, 0.3409], ["S", "4c", 0.1439, 0.5192, 0.9641]], "relaxed_in": "r²SCAN+rVV10", "starting_structure": "a calculated one from the Alexandria database"}, "values": {"band_gap_eV": 1.83, "gap_type": "indirect", "valence_top_at": "near k = (0, 0.33, 0)", "conduction_bottom_at": "zone-boundary point k = (1, 0, −0.5)", "least_direct_gap_eV": 2.46, "least_direct_gap_at": "zone-boundary point k = (1, 0, −0.5)", "band_gap_with_spin_orbit_eV": 1.83, "least_direct_gap_with_spin_orbit_eV": 2.44}, "ground_state": {"method": "r²SCAN+rVV10", "program": "dft", "energy_above_hull_meV_per_atom": 47, "band_gap_eV": 1.27, "band_gap_with_spin_orbit_eV": 1.27, "magnetic_order": "none"}, "run_times": {"this_property": ["HSE06 single point with band energies, 2 runs (8 atoms): 12 s (3×3×3 k-mesh, bands at 2 k-points) and 36 s (75 k-points, bands at 6 k-points) on 16 vCPUs (Intel Xeon).", "HSE06+SOC single point with band energies (8 atoms, 3×3×3 k-mesh, bands at 2 k-points): 86 s on 16 vCPUs (Intel Xeon).", "Together these used 36 vCPU-minutes."]}}